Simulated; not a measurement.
{"formula": "BiIn2GaS6", "space_group": "P2_1/m", "property": "point defect", "of": {"defect": "F on S's site", "site": ["S", "2e", 0.4584, 0.25, 0.7336]}, "method": {"name": "HSE06 supercell at one k-point, with the atoms held where r²SCAN+rVV10 left them after a search in PBEsol, and corrected for its size", "program": "VASP 6.6.1, with our DFT code for the band gap and the permittivities, and pydefect 0.10.1 for the correction", "known_error": "Twenty donors' levels were 0.13 eV from measured ones on average, but the eight deeper than 0.1 eV were 0.3 off and the worst 1.2."}, "notes": ["Only the nearest neighbours are listed, so longer bonds may be left out.", "In such a compound of Bi, HSE06's gap may be too wide as well as too narrow, and the levels' depths err with it.", "The remaining notes are on the crystal's structure and ground state.", "Without spin–orbit coupling, the gap in r²SCAN+rVV10 of a compound of Pb, Bi or Po can be far wider than the real one, as it is in PbTe and Bi₂Te₃.", "With spin–orbit coupling a gap in r²SCAN+rVV10 is usually too narrow, so it needn't be nearer the real one than the gap without."], "structure": {"cell": {"a": 11.186, "b": 3.8, "c": 12.283, "beta": 116.81}, "sites": [["Bi", "2e", 0.0936, 0.25, 0.388], ["In", "2e", 0.2401, 0.25, 0.7764], ["In", "2e", 0.4498, 0.25, 0.3563], ["Ga", "2e", 0.6666, 0.25, 0.9058], ["S", "2e", 0.0109, 0.25, 0.7803], ["S", "2e", 0.2381, 0.25, 0.1309], ["S", "2e", 0.4584, 0.25, 0.7336], ["S", "2e", 0.6418, 0.25, 0.0769], ["S", "2e", 0.656, 0.25, 0.5688], ["S", "2e", 0.8593, 0.25, 0.396]], "relaxed_in": "r²SCAN+rVV10", "starting_structure": "a calculated one from the Materials Project"}, "values": {"host_band_gap_eV": 2.72, "stable_charges": [1, -1], "transition_levels": [{"charges": "+1/-1", "above_valence_band_eV": 2.59, "below_conduction_band_eV": 0.13}]}, "ground_state": {"method": "r²SCAN+rVV10", "program": "our DFT code", "energy_above_hull_meV_per_atom": 0, "magnetic_order": "none"}, "notes_on_the_results": {"notes": ["Charges from +1 to −1 were calculated, in a supercell of 60 atoms whose images lie 11.2 Å apart. There, at one mean-value k-point, away from Γ, VASP relaxed 13 defect structures with PBEsol, and then, with r²SCAN+rVV10, the best at each charge that the defect held. A relaxation stops, often at its first step in the second functional, once it is predicted to gain under 4 meV more in the first or 8 meV in the second, and that gain is counted. One that runs out of steps may have up to 50 meV left. The size correction (after Kumagai and Oba) uses a static permittivity of 13 to 25 by axis. Of three sites it is on the one that is lowest at a charge of +1, by 0.00 and 0.05 eV in PBEsol. Its other charges were started only there, and on another site its levels may differ. Of the six sites that S has, only three were calculated.", "VASP then ran HSE06 on three of the defect's structures and on the perfect cell, with the atoms held. Those are the states that were stable in r²SCAN or might become so, and the hybrid hasn't tested any other charge. The valence-band top is the perfect cell's highest level, moved by r²SCAN's step from its k-point to the true top, and the gap of 2.7 eV is HSE06's by our DFT code. These values leave out spin–orbit coupling, which narrows the ground state's gap by 0.31 eV.", "As the Fermi level rises through the gap, the defect's charge goes from +1 to −1. (+1/−1) lies 2.59 eV above the valence-band top and 0.13 eV below the conduction-band bottom. It takes more than one electron at once (negative U), and there the charge 0 lies 0.12 eV higher by a hydrogen-like estimate.", "Counting from the valence-band top, the study from r²SCAN+rVV10's energies, in the same gap, has (+1/−1) at 2.45 eV.", "At a charge of +1, it has 1 Ga at 1.96 Å and 2 In at 2.54 Å, where S had 1 Ga at 2.34 Å and 3 In at 2.63 to 2.72 Å (of which 1 In is now 3.42 Å away), and lies 0.5 Å off the site. At a charge of −1, it has 3 In at 2.28 to 2.79 Å, where S had 1 Ga at 2.34 Å and 3 In at 2.63 to 2.72 Å (of which 1 Ga is now 3.11 Å away), and lies 0.8 Å off the site, and one S atom has moved 0.8 Å away from the defect's site."]}, "run_times": {"this_property": ["Our DFT code, r²SCAN single point, 2 runs (20 atoms): 8 s (24 k-points) and 22 s (84 k-points) on 4 vCPUs (AMD EPYC 9R45).", "Our DFT code, r²SCAN single point with band energies, 5 runs (20 atoms): from 17 s (24 k-points, bands at 45 k-points) to 27 s (24 k-points, bands at 57 k-points) on 4 vCPUs, summing to 1.8 min.", "Our DFT code, HSE06 single point with band energies (20 atoms, 20 k-points, bands at 5 k-points): 2.4 min on 32 vCPUs (AMD EPYC).", "Our DFT code, r²SCAN DFPT Γ-point phonons, permittivity and Born charges with their ground state (20 atoms, 40 k-points, further k-points of its own for the field's response): 2.2 min on 16 vCPUs (Intel Xeon).", "pydefect, finite-size charge corrections, 20 runs: 2 to 4 s each on 4 vCPUs, summing to 45 s.", "Its runs, timed or not, include those on the perfect crystal, and the semilocal search for the defect's structures."]}}